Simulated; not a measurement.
{"formula": "RbNaMgO2", "space_group": "C2/c", "property": "band gap", "method": {"name": "HSE06, without phonons or spin–orbit coupling, but for the values that name the coupling", "program": "dft", "known_error": "In our tests on four oxides of alkali or alkaline-earth metals to which it gave over 4 eV, HSE06 was 1.0 to 1.7 eV narrower than the measured band gap."}, "notes": ["In hindsight, the tests on four oxides probably overstate HSE06's error by about a fifth, since for Li₂O and CaO they set its indirect gap against a measured one that is probably direct. With its direct gaps for those two, HSE06 is about 0.8 to 1.35 eV too narrow."], "values": {"band_gap_eV": 4.26, "gap_type": "direct", "valence_top_at": "Γ", "conduction_bottom_at": "Γ", "least_direct_gap_eV": 4.26, "band_gap_with_spin_orbit_eV": 4.25}, "structure": {"cell": {"a": 6.739, "b": 10.09, "c": 5.498, "beta": 122.23}, "sites": [["Rb", "4e", 0, 0.1261, 0.25], ["Na", "4e", 0, 0.7697, 0.25], ["Mg", "4e", 0, 0.4937, 0.25], ["O", "8f", 0.1715, 0.3947, 0.1069]], "relaxed_in": "r²SCAN", "starting_structure": "a calculated one, made by putting other elements into a structure from the Materials Project or the Crystallography Open Database and relaxing it with the learned potential PET-OMat"}, "ground_state": {"method": "r²SCAN", "program": "dft", "energy_above_hull_meV_per_atom": 0, "band_gap_eV": 3.45, "magnetic_order": "none"}, "notes_on_the_results": {"notes": ["The gap with spin–orbit coupling is HSE06's, less the 0.01 eV that the coupling takes from the gap in r²SCAN on this structure."]}, "run_times": {"this_property": ["HSE06 single point with band energies (10 atoms, 36 k-points, bands at 4 k-points): 10 s on 16 vCPUs (Intel Xeon).", "r²SCAN+SOC single point with band energies (10 atoms, 60 k-points, with a search for the band edges over many further k-points): 9 s on 16 vCPUs (AMD EPYC).", "Together these used 5.1 vCPU-minutes.", "Of these, the runs added for a study of the band edges with spin–orbit coupling (methods run: r²SCAN+SOC) used 2.4 vCPU-minutes.", "A calculation may also rest on runs that weren't added for it."]}}